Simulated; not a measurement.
{"formula": "Cs3CrCl7", "space_group": "P2_1/c", "property": "orbital make-up of the electronic states", "method": {"name": "r²SCAN+U+rVV10 (U = 1 eV on Cr), with Löwdin's projections of the states", "program": "our DFT code", "known_error": "In our tests on eleven compounds of Cr to Ni, VASP's U, which acts on other orbitals than our DFT code's, gave the d states 1 to 9 points more of the valence edge, in one made the lowest empty state another band's, and moved the d states' centre up by up to 0.4 eV and the anion's p down by up to 0.6 in the five where those were compared, while another choice of orbitals often changes a share by 10 to 60% of itself."}, "notes": ["Our DFT code projects the states on free atoms' orbitals, made orthogonal by Löwdin's method, and our own script averages over energy, so counts and shares are approximate.", "A shell's centre is the mean energy of the middle 80% of its filled states, over all its element's atoms, and its marks are the means around their 10% and 90% points. Its count includes its share of the bonds, so a formally empty shell has one too.", "Energies are from the Fermi level, and states are counted down to −17 eV. A shell may have gaps between its marks, so its centre is a mean and needn't be a level. Weight in a distant band can pull a mark far out, and the centre too.", "The U lowers the filled states of the shell that it acts on and raises the empty ones, so these figures depend on its size.", "Densities of states are of both spins, and are converged to about 5%, except beside narrow peaks and in dips. Those at the Fermi level are averaged over about 0.1 eV, so beside a steep edge they take in its tail.", "The empty d shell of Cs isn't projected on, though those of Ca, Sr and Ba are. So the other atoms' figures take in part of that weight, and can read up to about a fifth higher than they would beside one of those three.", "The rest of the states lies in shells that aren't named, such as most elements' outer s, or in no orbital, as between the atoms. Most metals' empty p shells aren't projected on, so their neighbours' counts and shares take in part of that weight.", "These states are calculated without spin–orbit coupling, which would split Cs 5p.", "The remaining notes are on the crystal's structure and ground state.", "r²SCAN+U+rVV10 can choose the wrong magnetic order, or give one to a crystal that really has none.", "With a U, an order of the d orbitals can distort a crystal far more than it really does."], "caution": "The crystal's structure or ground state is in some doubt; see the notes after the results.", "values": {"filled_shells": {"Cs 5p": {"electrons_per_atom": 6.0, "centre_eV": -6.09, "lower_mark_eV": -6.2, "upper_mark_eV": -5.7}, "Cr 3d": {"electrons_per_atom": 4.5, "centre_eV": -2.58, "lower_mark_eV": null, "upper_mark_eV": -0.5}, "Cl 3p": {"electrons_per_atom": 5.5, "centre_eV": -1.41, "lower_mark_eV": -3.2, "upper_mark_eV": -0.3}}, "states_at_the_fermi_level_per_eV_per_atom": 0.53, "mean_states_per_eV_per_atom_in_ranges_from_the_fermi_level": {"−1.5 to 0 eV": 1.57, "−0.3 to 0 eV": 1.11, "0 to 0.3 eV": 0.3, "0 to 1.5 eV": 0.06}, "shares_at_the_fermi_level_percent": {"Cl 3p": 74, "Cr 3d": 24, "the rest": 3}, "states_at_the_fermi_level_per_eV_per_atom_of_its_element": {"Cr 3d": 1.36, "Cl 3p": 0.61}}, "structure": {"cell": {"a": 7.116, "b": 10.45, "c": 9.062, "beta": 90.16}, "sites": [["Cs", "2a", 0, 0, 0], ["Cs", "4e", 0.4991, 0.1855, 0.6664], ["Cr", "2c", 0, 0, 0.5], ["Cl", "2b", 0.5, 0, 0], ["Cl", "4e", 0.0002, 0.6759, 0.8487], ["Cl", "4e", 0.2295, 0.593, 0.1461], ["Cl", "4e", 0.2314, 0.0926, 0.3552]], "relaxed_in": "r²SCAN+U+rVV10 (U = 1 eV on Cr)", "starting_structure": "a calculated one from the Alexandria database"}, "ground_state": {"method": "r²SCAN+U+rVV10", "program": "our DFT code", "energy_above_hull_meV_per_atom": 71, "magnetic_order": "ferromagnetic"}, "notes_on_the_results": {"notes": ["Part of Cr 3d lies far down, among the s bands, which pull its lower mark down to −5.4 eV, so that isn't given as a value.", "Within 1.5 eV of the Fermi level the density of states, per eV and atom and averaged over about 0.1 eV, is highest (2.56) at −0.50 eV. It stays above half of that from −0.78 to −0.18 eV. Within 1.5 eV of the Fermi level it is lowest (0.000) at +1.35 eV.", "The remaining notes are on the crystal's structure and ground state.", "The crystal's structure is within 0.1 Å of space group Pbam.", "The crystal's relaxation began in space group P4/mbm with 22 atoms in the primitive cell, and didn't keep that symmetry.", "The electrons with a U may settle in several states, and this is the lowest that a search found in this cell.", "The ground state's Fermi level lies about 0.2 eV below a gap of about 2.4 eV, with 2 holes between them for every 22 atoms.", "The crystal comes out as a metal with its U, which suits insulators: a U favours moments, and an order of charges or orbitals that would open a gap can be missed."]}, "run_times": {"this_property": ["Our DFT code, r²SCAN+U+rVV10 single point with density of states (22 atoms, 80 k-points, 504-point k-mesh for the density of states, spin-polarised): 25 min on 16 vCPUs (Intel Xeon)."]}}